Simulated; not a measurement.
{"formula": "Tm2OS2", "space_group": "P2_1/c", "property": "orbital make-up of the electronic states", "method": {"name": "r²SCAN, with Löwdin's projections of the states", "program": "our DFT code", "known_error": "In our tests on 61 crystals, our DFT code and VASP agreed within 0.05 eV on a centre and 1 point on a share nine times in ten, but another choice of orbitals often changes a share by 10 to 60% of itself, and typically moves a centre by 0.1 eV, or by 0.3 for an early metal's d and 0.7 for a metal's p."}, "notes": ["Our DFT code projects the states on free atoms' orbitals, made orthogonal by Löwdin's method, and our own script averages over energy, so counts and shares are approximate.", "A shell's centre is the mean energy of the middle 80% of its filled states, over all its element's atoms, and its marks are the means around their 10% and 90% points. Its count includes its share of the bonds, so a formally empty shell has one too.", "What a shell has below the lowest energy that is counted, as in the 2s bands of N, O and F, is left out, so its count can be short.", "Energies are from the valence-band top, and states are counted down to −12 eV. A shell may have gaps between its marks, so its centre is a mean and needn't be a level. Weight in a distant band can pull a mark far out, and the centre too.", "The shares of the highest filled and the lowest empty state are means over any states that are degenerate with them. Those within 0.3 eV can differ, since a flatter band nearby can outweigh that state.", "The rest of the states lies in shells that aren't named, such as most elements' outer s, or in no orbital, as between the atoms. Most metals' empty p shells aren't projected on, so their neighbours' counts and shares take in part of that weight.", "The d shell of Tm is wide enough to take in part of the neighbours' states, so its weight in the filled states can be too high.", "The remaining notes are on the crystal's structure and ground state.", "Tm is calculated as trivalent, with its 4f electrons held in the core, so their moment and levels are left out. Its PAW file is pslibrary's, regenerated with an added f projector that was set by agreement with VASP.", "Tm's empty 4f level may really lie below the conduction band, and narrow the gap.", "The gap in r²SCAN is usually too narrow, unless a real 4f level lies inside it."], "values": {"filled_shells": {"Tm 5d": {"electrons_per_atom": 1.6, "centre_eV": -3.43, "lower_mark_eV": -9.9, "upper_mark_eV": -1.0}, "O 2p": {"electrons_per_atom": 4.9, "centre_eV": -3.36, "lower_mark_eV": -4.5, "upper_mark_eV": -1.6}, "S 3p": {"electrons_per_atom": 4.8, "centre_eV": -1.86, "lower_mark_eV": -3.7, "upper_mark_eV": -0.5}}, "shares_within_0.3_eV_of_the_valence_band_top_percent": {"S 3p": 85, "Tm 5d": 7, "O 2p": 5, "the rest": 2}, "shares_within_0.3_eV_of_the_conduction_band_bottom_percent": {"Tm 5d": 81, "S 3p": 6, "O 2p": 2, "the rest": 11}, "shares_of_the_highest_filled_state_percent": {"S 3p": 86, "O 2p": 7, "Tm 5d": 6, "the rest": 2}, "shares_of_the_lowest_empty_state_percent": {"Tm 5d": 85, "S 3p": 5, "O 2p": 2, "the rest": 8}}, "structure": {"cell": {"a": 8.144, "b": 6.757, "c": 6.757, "beta": 99.61}, "sites": [["Tm", "4e", 0.0748, 0.1462, 0.3248], ["Tm", "4e", 0.3605, 0.5532, 0.2502], ["O", "4e", 0.1162, 0.0869, 0.65], ["S", "4e", 0.1813, 0.6309, 0.5802], ["S", "4e", 0.4246, 0.2226, 0.4693]], "relaxed_in": "r²SCAN", "starting_structure": "a calculated one from the Materials Project"}, "ground_state": {"method": "r²SCAN", "program": "our DFT code", "energy_above_hull_meV_per_atom": 19, "magnetic_order_without_4f_moments": "none"}, "run_times": {"this_property": ["Our DFT code, r²SCAN single point with density of states (20 atoms, 48 k-points, 504-point k-mesh for the density of states): 38 s on 16 vCPUs (AMD EPYC)."]}}